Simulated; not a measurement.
{"formula": "ZrTa2", "space_group": "Fd-3m", "property": "Bader charges", "method": {"name": "r²SCAN, with Bader's analysis of the density", "program": "our DFT code", "known_error": "In our tests on over 100 crystals, our DFT code's and VASP's mean charges of an element differed by 0.01 e in the median, and by about 0.3 e at most, in perchlorates, where our DFT code's match a calculation with all the electrons."}, "notes": ["A Bader charge is not an oxidation state: in a salt it's usually smaller, and in an alloy it also counts how the atoms share the space.", "Our own script averages the atoms' charges, and gives any maximum of the density on a bond between two like atoms of a non-metal or metalloid to those atoms.", "Electrons between the atoms, as in an electride, count as an atom's unless the density has a maximum there.", "The values leave out spin–orbit coupling."], "caution": "The crystal's structure or ground state is in some doubt; see the notes after the results.", "values": {"mean_charges_e": {"Zr": 1.26, "Ta": -0.63}, "mean_basin_volumes_Å3": {"Zr": 16.5, "Ta": 22.1}}, "structure": {"origin_choice": 2, "cell": {"a": 7.861}, "sites": [["Zr", "8a", 0.125, 0.125, 0.125], ["Ta", "16d", 0.5, 0.5, 0.5]], "relaxed_in": "r²SCAN", "starting_structure": "a calculated one from the Open Quantum Materials Database"}, "ground_state": {"method": "r²SCAN", "program": "our DFT code", "energy_above_hull_meV_per_atom": 97, "magnetic_order": "ferromagnetic"}, "notes_on_the_results": {"notes": ["The remaining notes are on the crystal's structure and ground state.", "Another structure of this formula, one built by analogy with a form of ZrV₂, in space group P6_3/mmc, lies 35 meV per atom below the crystal.", "DFT often gives a metal weak moments that the real one lacks, so this one's may not be real.", "Spin–orbit coupling takes the ground state's largest spin moment from 0.32 to 0.16 μB."]}, "run_times": {"this_property": ["Our DFT code, r²SCAN single point with Bader charges (6 atoms, 9×9×9 k-mesh, spin-polarised): 22 s on 4 vCPUs (AMD EPYC)."]}}